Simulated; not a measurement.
{"formula": "La6Ti2O5S8", "space_group": "P2_1/m", "property": "orbital make-up of the electronic states", "method": {"name": "r²SCAN, with Löwdin's projections of the states", "program": "our DFT code", "known_error": "In our tests on 61 crystals, our DFT code and VASP agreed within 0.05 eV on a centre and 1 point on a share nine times in ten, but another choice of orbitals often changes a share by 10 to 60% of itself, and typically moves a centre by 0.1 eV, or by 0.3 for an early metal's d and 0.7 for a metal's p."}, "notes": ["Our DFT code projects the states on free atoms' orbitals, made orthogonal by Löwdin's method, and our own script averages over energy, so counts and shares are approximate.", "A shell's centre is the mean energy of the middle 80% of its filled states, over all its element's atoms, and its marks are the means around their 10% and 90% points. Its count includes its share of the bonds, so a formally empty shell has one too.", "What a shell has below the lowest energy that is counted, as in the 2s bands of N, O and F, is left out, so its count can be short.", "Energies are from the valence-band top, and states are counted down to −12 eV. A shell may have gaps between its marks, so its centre is a mean and needn't be a level. Weight in a distant band can pull a mark far out, and the centre too.", "The shares of the highest filled and the lowest empty state are means over any states that are degenerate with them. Those within 0.3 eV can differ, since a flatter band nearby can outweigh that state.", "The rest of the states lies in shells that aren't named, such as most elements' outer s, or in no orbital, as between the atoms. Most metals' empty p shells aren't projected on, so their neighbours' counts and shares take in part of that weight.", "The d shell of La is wide enough to take in part of the neighbours' states, so its weight in the filled states can be too high.", "The f shell of La is empty in the free atom, so its count is mixed in from other states, and its weight in the filled states depends much on the projection.", "r²SCAN puts the empty f levels of La too low, so their share of the lowest empty states can be too high.", "The remaining notes are on the crystal's structure and ground state.", "The gap in r²SCAN is typically 20 to 30% too narrow, by our tests."], "values": {"filled_shells": {"La 5d": {"electrons_per_atom": 1.5, "centre_eV": -3.1, "lower_mark_eV": -9.8, "upper_mark_eV": -1.0}, "La 4f": {"electrons_per_atom": 0.2, "centre_eV": -1.67, "lower_mark_eV": -5.0, "upper_mark_eV": -0.5}, "Ti 3d": {"electrons_per_atom": 2.1, "centre_eV": -3.93, "lower_mark_eV": -5.3, "upper_mark_eV": -1.6}, "O 2p": {"electrons_per_atom": 4.8, "centre_eV": -3.66, "lower_mark_eV": -5.0, "upper_mark_eV": -1.8}, "S 3p": {"electrons_per_atom": 4.6, "centre_eV": -1.66, "lower_mark_eV": -3.2, "upper_mark_eV": -0.5}}, "shares_within_0.3_eV_of_the_valence_band_top_percent": {"S 3p": 79, "O 2p": 7, "La 5d": 5, "La 4f": 4, "Ti 3d": 2, "the rest": 3}, "shares_within_0.3_eV_of_the_conduction_band_bottom_percent": {"Ti 3d": 75, "La 5d": 9, "S 3p": 6, "O 2p": 4, "La 4f": 3, "the rest": 2}, "shares_of_the_highest_filled_state_percent": {"S 3p": 84, "O 2p": 7, "La 4f": 3, "La 5d": 2, "Ti 3d": 1, "the rest": 3}, "shares_of_the_lowest_empty_state_percent": {"Ti 3d": 83, "La 5d": 7, "O 2p": 5, "S 3p": 3, "La 4f": 2, "the rest": 1}}, "structure": {"cell": {"a": 12.765, "b": 4.011, "c": 16.493, "beta": 97.1}, "sites": [["La", "2e", 0, 0.25, 0.1198], ["La", "2e", 0.0679, 0.25, 0.3828], ["La", "2e", 0.3958, 0.25, 0.3735], ["La", "2e", 0.6146, 0.25, 0.1026], ["La", "2e", 0.6804, 0.25, 0.8516], ["La", "2e", 0.7297, 0.25, 0.3975], ["Ti", "2e", 0.156, 0.25, 0.732], ["Ti", "2e", 0.442, 0.25, 0.7268], ["O", "2e", 0.2886, 0.25, 0.6927], ["O", "2e", 0.4541, 0.25, 0.8387], ["O", "2e", 0.5666, 0.25, 0.2817], ["O", "2e", 0.5836, 0.25, 0.7136], ["O", "2e", 0.8475, 0.25, 0.283], ["S", "2e", 0.0878, 0.25, 0.5681], ["S", "2e", 0.1969, 0.25, 0.8725], ["S", "2e", 0.2252, 0.25, 0.2312], ["S", "2e", 0.392, 0.25, 0.0348], ["S", "2e", 0.4308, 0.25, 0.5618], ["S", "2e", 0.7642, 0.25, 0.5761], ["S", "2e", 0.8872, 0.25, 0.9541], ["S", "2e", 0.9723, 0.25, 0.7452]], "relaxed_in": "r²SCAN", "starting_structure": "a calculated one from the Materials Project"}, "ground_state": {"method": "r²SCAN", "program": "our DFT code", "energy_above_hull_meV_per_atom": 3, "magnetic_order": "none"}, "run_times": {"this_property": ["Our DFT code, r²SCAN single point with density of states (42 atoms, 54 k-points, 280-point k-mesh for the density of states): 3.0 min on 16 vCPUs (AMD EPYC)."]}}